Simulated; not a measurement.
{"formula": "PdZn", "space_group": "Pm-3m", "property": "plasma frequency and Fermi velocity", "method": {"name": "r²SCAN", "program": "The DFT code and BoltzTraP2 26.3.1", "known_error": "In our tests on 28 metals, its plasma frequencies missed the measured ones by 13% in the median and were mostly too high, most of all in the magnets Fe and FeSn, at 1.7 and 2.6 times the measured."}, "notes": ["BoltzTraP2 interpolated the bands from 240 irreducible k-points. The sums over the Fermi surface are at 300 K, without spin–orbit coupling. The plasma frequency is Drude's, unscreened. All electrons are taken to have one mean free path λ, which isn't calculated. Correlations that make electrons heavier are left out."], "caution": "The crystal's structure or ground state is in some doubt; see the notes after the results.", "structure": {"cell": {"a": 3.031}, "sites": [["Pd", "1a", 0, 0, 0], ["Zn", "1b", 0.5, 0.5, 0.5]], "relaxed_in": "r²SCAN", "starting_structure": "a calculated one from the Alexandria database"}, "values": {"plasma_frequency_eV": 7.39, "rms_fermi_velocity_1e5_m_per_s": 8.58, "resistivity_times_mean_free_path_1e-16_ohm_m2": 8.28}, "ground_state": {"method": "r²SCAN", "program": "dft", "energy_above_hull_meV_per_atom": 11, "magnetic_order": "none"}, "notes_on_the_results": {"notes": ["On their own k-mesh, these sums have 0.40 states per eV and atom at the Fermi level.", "The remaining notes are on the crystal's structure and ground state.", "The crystal lies 11 meV per atom above another structure of this formula, a measured one (COD 1538775) in space group P4/mmm."]}, "run_times": {"this_property": ["r²SCAN single point with band energies, 3 runs (2 atoms, 1,458 k-points): from 5 s (bands at 110 k-points) to 8 s (bands at 320 k-points) on 4 vCPUs (AMD EPYC), summing to 20 s.", "BoltzTraP2, band interpolation and Boltzmann transport, 2 runs (2 atoms, 2 bands): 6 s (110 irreducible k-points) and 7 s (240 irreducible k-points) on 4 vCPUs (AMD EPYC).", "Together these used 2.2 vCPU-minutes."]}}